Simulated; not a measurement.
{"formula": "BaNbO3", "space_group": "P6_3/mmc", "property": "electronic permittivity and Born charges", "method": {"name": "HSE06 perturbation theory, with the ions held, on the structure from r²SCAN", "program": "dft", "known_error": "In our tests of HSE06 on 19 crystals without moments, the electronic permittivity was typically 2% from the measured one, and at worst 35% too low."}, "notes": ["The indices and the reflectance, at normal incidence, hold well below the gap and above the vibrations, and the polarisability is by Clausius and Mossotti's relation. A single permittivity is a mean over directions, and the single index and the reflectance follow from the mean electronic permittivity. The principal indices are listed lowest first, and the birefringence is their spread.", "Tensors have x along a and y in the plane of a and b, and a Born tensor is that of the atom at its site's listed position, with a row for each direction of the field. An element's sites are numbered in the structure's order."], "caution": "Some of these results are doubtful; see the notes after them.", "values": {"electronic_permittivity": 5.6, "refractive_index": 2.37, "principal_refractive_indices": [2.174, 2.174, 2.712], "birefringence": 0.537, "reflectance_below_the_gap": 0.165, "electronic_polarisability_Å3_per_formula_unit": 10.5, "electronic_permittivity_tensor": [[4.73, 0, 0], [0, 4.73, 0], [0, 0, 7.35]], "born_charges_e": [{"site": "Ba1", "mean": 2.96, "tensor": [[3.01, 0, 0], [0, 3.01, 0], [0, 0, 2.86]]}, {"site": "Ba2", "mean": 2.97, "tensor": [[2.77, 0, 0], [0, 2.77, 0], [0, 0, 3.38]]}, {"site": "Nb", "mean": 5.1, "tensor": [[4.81, 0, 0], [0, 4.81, 0], [0, 0, 5.69]]}, {"site": "O1", "mean": -3.12, "tensor": [[-1.74, 0, 0], [0, -3.89, -1.74], [0, -3.21, -3.73]]}, {"site": "O2", "mean": -2.26, "tensor": [[-1.96, 0, 0], [0, -2.67, 0], [0, 0, -2.14]]}]}, "structure": {"cell": {"a": 5.976, "c": 9.415}, "sites": [["Ba", "2a", 0, 0, 0], ["Ba", "2c", "1/3", "2/3", 0.25], ["Nb", "4f", "1/3", "2/3", 0.6188], ["O", "6g", 0.5, 0, 0], ["O", "6h", 0.8264, 0.6528, 0.25]], "relaxed_in": "r²SCAN", "starting_structure": "a calculated one from the Open Quantum Materials Database"}, "ground_state": {"method": "r²SCAN", "program": "dft", "energy_above_hull_meV_per_atom": 79, "magnetic_order": "none"}, "notes_on_the_results": {"notes": ["Where the gap without exact exchange is narrow or closed, as it is here, HSE06's electronic permittivity can be far off.", "The structure's stability wasn't tested in HSE06. In r²SCAN a vibration at Γ is imaginary, at 45i cm⁻¹.", "The remaining notes are on the crystal's structure and ground state.", "The crystal lies 79 meV per atom above another structure of this formula, one from the Materials Project in space group Pm-3m.", "In r²SCAN, a gap as narrow as this crystal's is often half the real one, or less."]}, "run_times": {"this_property": ["HSE06 single point (20 atoms, 48 k-points): 17 s on 16 vCPUs (AMD EPYC).", "HSE06 DFPT permittivity and Born charges with their ground state (20 atoms, 48 k-points, 384-point k-mesh for the field's response in a reduced basis, 2×2×2 k-mesh for the exact exchange in that response): 44 min on 32 vCPUs (Intel Xeon).", "Together these used 23 vCPU-hours."]}}